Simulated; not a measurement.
{"compound": "Zn(C7H9N)2(C5H9OS)2", "formula": "C24H36N2O2S2Zn", "g_per_mol": 514.1, "ligands_with_charges_guessed_from_their_bond_lengths": {"C7H9N": "Cc1cncc(C)c1, bound by 1 N", "C5H9OS": "CC(C)(C)C(=O)[S-], bound by 1 S"}, "crystal": "The start is a measured structure (at 293 K, May D. Nyman et al., 1997, doi:10.1021/ic960784a; COD 4323407). Some of its sites were disordered, and only one of each was kept. As it's used here, it's in P-1 and is made of molecules, with 2 C24H36N2O2S2Zn in a primitive cell.", "method": "Plane-wave PAW DFT in VASP 6.6.1, at 520 eV, without spin–orbit coupling. rev-vdW-DF2 relaxed the crystal, with its cell and in its starting symmetry unless a mode at Γ proved clearly unstable, and the free molecule. r²SCAN-D4, r²SCAN+rVV10 and, in all but the dearest crystals, PBE0-D4 are single points on those structures. The compound is taken to stay this crystal and to evaporate whole: melting, other crystal forms, the loss of a ligand and decomposition weren't calculated, so a value doesn't show that it can be sublimed. Each molecule is in a cube that keeps it over 9 Å from its images, with a dipole correction. The crystal's k-mesh is 2×2×2 for its energies, in a primitive cell of 9.6×10.5×13.9 Å, and repeats over at least 10.5 Å for its relaxation. PBE0's exact exchange is cut off at 7 Å in both phases. No larger or smaller molecule was tried in the vapour. Its vibrations weren't calculated, so it has no vapour pressure, and the crystal's stability is untested.", "known_errors": ["In a check against measurements, rev-vdW-DF2 met our marks for enthalpies and temperatures, but missed our mark for changes between like compounds. They're mostly halides, carbonyls, cyclopentadienyls and β-diketonates, with no amide or alkoxide. Some vibrations, single points and gases' shapes were redone after its first scores.", "On 69 measured crystals the enthalpy's mean error was 13% in rev-vdW-DF2, 13% in r²SCAN-D4, 19% in r²SCAN+rVV10 and 11% in PBE0-D4, with biases of +8%, +3%, +17% and +3%. Part of that is the measurements', as two of one compound differ by 13% on average, in the 39 that have several. In rev-vdW-DF2 the change between 92 like pairs was off by 14 kJ/mol (81% of its mean size), with the right sign in 40 of the 53 changes of 10 kJ/mol or more.", "On 29, the kelvins at which a measured pressure is reached were off by 8%, 12%, 8% and 12%, in that order of methods, and the pressures by a mean 1.0, 1.6, 1.0 and 1.7 powers of ten. For the 16 metal-organics, hypothetical packings included, log10 of the calculated pressure over the measured one averaged +1.2, +1.9, +0.1 and +2.4, and 9 M(acac)3's entropies of sublimation were 12 to 20% too high, which r²SCAN+rVV10's high enthalpies offset.", "Hypothetical packings were off by 24% in 25 enthalpies and 15% in 6 temperatures, in rev-vdW-DF2. The worst temperature, ZrBr4's, was off by -44%.", "A second DFT program, our DFT code, repeated 44 early crystals' static energies on the same structures. It differed by a mean 1.5% in r²SCAN+rVV10, but was always lower in rev-vdW-DF2: by 4 to 7% for compounds with carbon, and by up to 18% for halides.", "In small crystals, 680 eV (six tested) or finer grids (five) moved the static energies by 0.6% at most. Another 3 Å on the least vacuum and the mesh's least repeat (eleven) moved them by up to 0.3%, or 2% in SbI3. A larger cell for the vibrations moved six crystals' entropies by up to 1.6%, and their lowest optical modes by up to 7%, but in 39 whose first cell had forces of over 0.04 eV/Å it moved the entropy by up to 6%, and in 17 of those a low mode by 10 to 58%. ", "For a random 30 early molecules of over 35 atoms, a longer search of the gas's shapes, from another seed, gained at most 0.6 kJ/mol (0.3% of the static energy). "], "spin": {"net_unpaired_electrons": "0", "about": "No other spin of the crystal's own molecule was calculated."}, "sublimation": [{"change": "Zn(C7H9N)2(C5H9OS)2, crystal → Zn(C7H9N)2(C5H9OS)2, gas", "static_energy_kJ_per_mol": {"rev-vdW-DF2": 194.7, "r²SCAN-D4": 175.9, "r²SCAN+rVV10": 197.7, "PBE0-D4": 171.1, "range": "26.6 kJ/mol, 14% of their mean size"}, "enthalpy_at_298_K_kJ_per_mol_guessed_as_2RT_less": {"rev-vdW-DF2": 189.7, "r²SCAN-D4": 171.0, "r²SCAN+rVV10": 192.7, "PBE0-D4": 166.1, "range": "26.6 kJ/mol, 15% of their mean size"}}], "parts_of_the_first_static_energy_kJ_per_mol": {"parting_the_rigid_molecules_in_rev-vdW-DF2": 218.2, "their_relaxing_in_the_gas_in_rev-vdW-DF2": -23.5, "the_D4_term_of_r²SCAN-D4": 109.2, "the_D4_term_of_PBE0-D4": 179.4}, "in_rev-vdW-DF2": {"mean_bonds_Å": {"measured": {"Zn–S": 2.305, "Zn–N": 2.077}, "relaxed_crystal": {"Zn–S": 2.305, "Zn–N": 2.073}, "gas": {"Zn–S": 2.304, "Zn–N": 2.08}}, "crystal": {"density_g_per_cm3": 1.317, "short_contacts_between_molecules_Å": {"O···H": 2.28, "C···H": 2.65, "S···H": 2.8}, "space_group": "P-1", "hall_symbol": "-P 1", "cell_Å_and_degrees": [9.568, 10.514, 13.931, 91.906, 105.115, 105.369], "fractional_sites": "Zn 0.1740 0.3821 0.2086; S 0.1030 0.5711 0.2266; S 0.9828 0.1880 0.1968; O 0.3572 0.6988 0.1855; O 0.0520 0.3176 0.3759; N 0.3729 0.3864 0.3143; N 0.2439 0.3664 0.0807; C 0.6379 0.4227 0.4663; C 0.3554 0.3446 0.9185; C 0.4957 0.4872 0.3177; C 0.3812 0.3019 0.3845; C 0.2408 0.4565 0.0143; C 0.2995 0.2648 0.0664; C 0.6323 0.5092 0.3920; C 0.5117 0.3163 0.4629; C 0.2963 0.4504 0.9315; C 0.3570 0.2488 0.9857; C 0.2366 0.7049 0.2006; C 0.9643 0.2216 0.3170; C 0.7661 0.6218 0.3906; C 0.5146 0.2199 0.5400; C 0.2936 0.5550 0.8610; C 0.4199 0.1344 0.9742; C 0.0739 0.8473 0.2443; C 0.1331 0.8456 0.0793; C 0.3369 0.9523 0.2366; C 0.8578 0.1474 0.4591; C 0.6932 0.1853 0.2962; C 0.7926 0.9851 0.3076; C 0.1937 0.8372 0.1923; C 0.8276 0.1321 0.3450; H 0.7418 0.4389 0.5277; H 0.4046 0.3374 0.8565; H 0.4809 0.5542 0.2598; H 0.2785 0.2214 0.3779; H 0.1947 0.5372 0.0296; H 0.2998 0.1946 0.1227; H 0.7364 0.6838 0.3308; H 0.8129 0.6836 0.4632; H 0.8584 0.5843 0.3785; H 0.4066 0.1412 0.5231; H 0.6057 0.1729 0.5432; H 0.5364 0.2699 0.6154; H 0.4030 0.5903 0.8445; H 0.2063 0.5148 0.7898; H 0.2665 0.6403 0.8918; H 0.4940 0.1548 0.9246; H 0.3279 0.0426 0.9421; H 0.4846 0.1148 0.0472; H 0.0555 0.9461 0.2375; H 0.9653 0.7722 0.2102; H 0.1098 0.8344 0.3244; H 0.2185 0.8433 0.0398; H 0.0319 0.7623 0.0452; H 0.1016 0.9389 0.0677; H 0.4249 0.9500 0.1997; H 0.3835 0.9486 0.3173; H 0.3095 0.0475 0.2275; H 0.9581 0.1161 0.4962; H 0.8768 0.2507 0.4888; H 0.7601 0.0838 0.4792; H 0.6619 0.1659 0.2141; H 0.5950 0.1365 0.3223; H 0.7214 0.2929 0.3167; H 0.8849 0.9441 0.3450; H 0.6883 0.9278 0.3238; H 0.7763 0.9703 0.2265"}, "gas": {"Zn(C7H9N)2(C5H9OS)2": {"search": "The learned potential OrbMol-v2 relaxed 64 shaken starts, with any groups turned, and no other isomer tried. DFT relaxed the shape that it has in the crystal's start, and the potential's lowest. The second ended lower, by 12.3 kJ/mol.", "ligand_atoms_at_bonding_distance": "Zn has 2 N and 2 S", "dipole_D": 6.59, "structure_Å": "Zn 0.457 0.583 0.316; S 1.954 0.250 2.035; S 0.417 2.774 -0.395; O 0.992 -2.188 1.628; O -1.425 1.637 -1.928; N -1.493 0.031 0.782; N 0.905 -0.780 -1.189; C -4.134 -0.633 1.244; C 1.505 -2.719 -3.063; C -2.421 0.992 0.914; C -1.858 -1.259 0.882; C 2.084 -1.422 -1.148; C 0.020 -1.085 -2.154; C -3.768 0.712 1.147; C -3.180 -1.647 1.113; C 2.437 -2.410 -2.068; C 0.275 -2.058 -3.123; C 1.780 -1.485 2.274; C -0.840 2.685 -1.624; C -4.775 1.823 1.260; C -3.545 -3.102 1.216; C 3.758 -3.119 -1.963; C -0.744 -2.367 -4.184; C 2.956 -1.269 4.540; C 4.086 -2.346 2.566; C 2.174 -3.506 3.712; C -2.237 4.703 -1.287; C -0.070 4.948 -2.543; C -1.998 3.729 -3.591; C 2.741 -2.142 3.296; C -1.266 4.024 -2.275; H -5.182 -0.896 1.427; H 1.744 -3.488 -3.806; H -2.060 2.020 0.821; H -1.050 -1.989 0.800; H 2.758 -1.130 -0.338; H -0.904 -0.502 -2.152; H -4.280 2.801 1.339; H -5.430 1.849 0.374; H -5.420 1.690 2.141; H -2.651 -3.738 1.168; H -4.065 -3.314 2.163; H -4.221 -3.399 0.399; H 4.271 -3.155 -2.936; H 4.421 -2.622 -1.242; H 3.618 -4.160 -1.628; H -1.112 -3.402 -4.090; H -0.312 -2.267 -5.191; H -1.607 -1.691 -4.113; H 3.623 -1.791 5.245; H 3.410 -0.302 4.282; H 2.002 -1.070 5.053; H 3.952 -2.973 1.669; H 4.519 -1.382 2.262; H 4.799 -2.855 3.235; H 2.025 -4.158 2.841; H 1.200 -3.390 4.214; H 2.868 -3.998 4.412; H -2.611 5.645 -1.722; H -3.104 4.054 -1.083; H -1.735 4.932 -0.336; H 0.661 4.466 -3.210; H -0.423 5.872 -3.031; H 0.447 5.221 -1.613; H -2.870 3.081 -3.425; H -2.338 4.674 -4.045; H -1.333 3.221 -4.307"}}}, "run_times": ["r²SCAN single point on a molecule, to choose its spin, in VASP (67 atoms): 77 s on 32 vCPUs (AMD EPYC).", "rev-vdW-DF2 relaxation of a crystal and its cell in VASP (134 atoms): 1,195 s on 16 vCPUs (Intel Xeon).", "single points on a crystal, up to r²SCAN+rVV10, in VASP (134 atoms): 941 s on 16 vCPUs (Intel Xeon).", "single points on a crystal, up to PBE0, in VASP (134 atoms): 11,196 s on 32 vCPUs (AMD EPYC).", "rev-vdW-DF2 single point on a molecule in its crystal's shape, in VASP (67 atoms): 183 s on 32 vCPUs (Intel Xeon).", "a search of a molecule's shapes, with the learned potential OrbMol-v2 (67 atoms): 463 s on 8 vCPUs (Intel Xeon).", "rev-vdW-DF2 relaxation of a molecule in VASP, 2 runs (67 atoms): 1,157 to 2,228 s each on 32 vCPUs (AMD EPYC, Intel Xeon).", "single points on a molecule, up to r²SCAN+rVV10, in VASP (67 atoms): 682 s on 32 vCPUs (AMD EPYC).", "single points on a molecule, up to PBE0, in VASP (67 atoms): 552 s on 32 vCPUs (AMD EPYC)."]}